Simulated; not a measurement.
{"formula": "Pm3AgO6", "space_group": "P-1", "property": "electric field gradients and quadrupole couplings", "method": {"name": "r²SCAN", "program": "our DFT code", "known_error": "In our tests on 74 crystals, 83 quadrupole couplings of various elements lay typically 10% from the measured ones, and within 25% four times in five, though small ones can be far off."}, "notes": ["The gradients are for atoms at rest. Vzz is the tensor's principal value of largest size. A coupling is the size of eQVzz/h, for the isotope's tabulated quadrupole moment Q (Stone, IAEA, INDC(NDS)-0833, 2021). A site's number counts its element's sites in the structure's order.", "Any hyperfine field from the 4f moments of Pm is left out.", "The remaining notes are on the crystal's structure and ground state.", "Pm is calculated as trivalent, with its 4f electrons held in the core, so their moment and levels are left out. Its PAW file is pslibrary's, regenerated with an added f projector that was set by agreement with VASP.", "In our tests on oxides and fluorides of Cu or Ag that is beyond divalent, the gap in r²SCAN was typically 45 to 65% narrower than HSE06's, which may itself be too wide."], "caution": "Some of these results are doubtful; see the notes after them.", "structure": {"cell": {"a": 3.757, "b": 5.667, "c": 7.092, "alpha": 91.01, "beta": 103.13, "gamma": 91.09}, "sites": [["Ag", "1a", 0, 0, 0], ["Pm", "1b", 0, 0, 0.5], ["Pm", "2i", 0.3881, 0.4712, 0.2323], ["O", "2i", 0.13, 0.7919, 0.7974], ["O", "2i", 0.1547, 0.2961, 0.8811], ["O", "2i", 0.4843, 0.7442, 0.4809]], "relaxed_in": "r²SCAN", "starting_structure": "a guess, made by putting other elements into another crystal's structure, and relaxing or resizing it with learned potentials"}, "values": {"sites": {"Ag": {"Vzz_1e21_V_per_m2": 2.18, "asymmetry": 0.8}, "Pm1": {"Vzz_1e21_V_per_m2": null}, "Pm2": {"Vzz_1e21_V_per_m2": null}, "O1": {"Vzz_1e21_V_per_m2": 12.3, "asymmetry": 0.1, "Vzz_axis": "towards a neighbouring Ag", "isotope": "17O", "quadrupole_coupling_size_MHz": 7.62, "highest_NQR_line_MHz": 2.28}, "O2": {"Vzz_1e21_V_per_m2": 12.3, "asymmetry": 0.2, "Vzz_axis": "towards a neighbouring Ag", "isotope": "17O", "quadrupole_coupling_size_MHz": 7.63, "highest_NQR_line_MHz": 2.27}, "O3": {"Vzz_1e21_V_per_m2": -1.51, "asymmetry": 0.5, "Vzz_axis": "at 30° to its shortest bond (to Pm)", "isotope": "17O", "quadrupole_coupling_size_MHz": 0.934, "highest_NQR_line_MHz": 0.268}}}, "ground_state": {"method": "r²SCAN", "program": "our DFT code", "energy_above_hull_meV_per_atom": 0, "magnetic_order_without_4f_moments": "none"}, "notes_on_the_results": {"notes": ["In 10²¹ V/m², Vzz comes out as +27.6 (asymmetry 0.17) at Pm1 and −5.87 (asymmetry 0.58) at Pm2. That isn't given as a value, since the 4f electrons are frozen as a round shell, which leaves out their own gradient.", "By Löwdin's projections, O1's p orbital along the axis of Vzz holds 1.48 electrons, and the two across it 1.75 each on average; O2's p orbital along the axis of Vzz holds 1.47 electrons, and the two across it 1.76 each on average; O3's p orbital along the axis of Vzz holds 1.67 electrons, and the two across it 1.66 each on average. These counts move charge from anions to cations, so they compare only between sites with like neighbours, and to about 0.03 electron. In our tests such counts followed large changes of a gradient, but not always those of about 10%.", "Where the asymmetry is near 1, Vzz's sign and axis say little."]}, "run_times": {"this_property": ["Our DFT code, r²SCAN single point with electric field gradients (10 atoms, 256 k-points): 11 s on 16 vCPUs (Intel Xeon).", "Our DFT code, r²SCAN single point (10 atoms, 256 k-points): 17 s on 16 vCPUs (Intel Xeon).", "Together these used 7.5 vCPU-minutes."]}}